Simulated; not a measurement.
{"formula": "C10H10Fe2O6Se2Sn", "space_group": "P-1", "property": "orbital make-up of the electronic states", "method": {"name": "r²SCAN+rVV10, with Löwdin's projections of the states", "program": "our DFT code", "known_error": "In our tests on 61 crystals, our DFT code and VASP agreed within 0.05 eV on a centre and 1 point on a share nine times in ten, but another choice of orbitals often changes a share by 10 to 60% of itself, and typically moves a centre by 0.1 eV, or by 0.3 for an early metal's d and 0.7 for a metal's p."}, "notes": ["Our DFT code projects the states on free atoms' orbitals, made orthogonal by Löwdin's method, and our own script averages over energy, so counts and shares are approximate.", "A shell's centre is the mean energy of the middle 80% of its filled states, over all its element's atoms, and its marks are the means around their 10% and 90% points. Its count includes its share of the bonds, so a formally empty shell has one too.", "Energies are from the valence-band top, and states are counted down to −12 eV, or −17 for Sn 5s. A shell may have gaps between its marks, so its centre is a mean and needn't be a level. Weight in a distant band can pull a mark far out, and the centre too.", "The shares of the highest filled and the lowest empty state are means over any states that are degenerate with them. Those within 0.3 eV can differ, since a flatter band nearby can outweigh that state.", "The rest of the states lies in shells that aren't named, such as most elements' outer s, or in no orbital, as between the atoms. Most metals' empty p shells aren't projected on, so their neighbours' counts and shares take in part of that weight.", "These states are calculated without spin–orbit coupling, which would split Se 4p and Sn 5p.", "The remaining notes are on the crystal's structure and ground state.", "In a crystal of molecules, the gap in r²SCAN+rVV10 was typically 35 to 45% narrower than by G₀W₀ in our tests."], "caution": "Some of these results are doubtful; see the notes after them.", "values": {"filled_shells": {"Fe 3d": {"electrons_per_atom": 6.9, "centre_eV": -1.77, "lower_mark_eV": -5.9, "upper_mark_eV": -0.3}, "Sn 5s": {"electrons_per_atom": 1.0, "centre_eV": -6.86, "lower_mark_eV": -12.4, "upper_mark_eV": -4.4}, "Sn 5p": {"electrons_per_atom": 1.7, "centre_eV": -2.52, "lower_mark_eV": -9.6, "upper_mark_eV": -0.3}, "H 1s": {"electrons_per_atom": 0.7, "centre_eV": -5.56, "lower_mark_eV": -11.4, "upper_mark_eV": -2.9}, "C 2p": {"electrons_per_atom": 2.7, "centre_eV": -4.79, "lower_mark_eV": -7.0, "upper_mark_eV": -1.2}, "O 2p": {"electrons_per_atom": 4.4, "centre_eV": -6.26, "lower_mark_eV": -8.9, "upper_mark_eV": -3.4}, "Se 4p": {"electrons_per_atom": 4.1, "centre_eV": -2.38, "lower_mark_eV": -5.8, "upper_mark_eV": -0.2}}, "shares_within_0.3_eV_of_the_valence_band_top_percent": {"Fe 3d": 29, "Se 4p": 26, "C 2p": 21, "O 2p": 7, "Sn 5p": 5, "H 1s": 2, "the rest": 11}, "shares_within_0.3_eV_of_the_conduction_band_bottom_percent": {"Fe 3d": 48, "Se 4p": 18, "C 2p": 12, "O 2p": 6, "H 1s": 1, "the rest": 15}, "shares_of_the_highest_filled_state_percent": {"Fe 3d": 30, "Se 4p": 23, "C 2p": 22, "O 2p": 7, "Sn 5p": 5, "H 1s": 1, "the rest": 12}, "shares_of_the_lowest_empty_state_percent": {"Fe 3d": 49, "Se 4p": 16, "C 2p": 11, "O 2p": 6, "H 1s": 1, "the rest": 16}}, "structure": {"cell": {"a": 8.969, "b": 9.793, "c": 10.21, "alpha": 64.36, "beta": 85.19, "gamma": 88.19}, "sites": [["Fe", "2i", 0.0601, 0.1566, 0.1377], ["Fe", "2i", 0.3273, 0.2582, 0.0979], ["Sn", "2i", 0.3248, 0.7684, 0.4167], ["H", "2i", 0.0454, 0.6529, 0.4671], ["H", "2i", 0.159, 0.5216, 0.5995], ["H", "2i", 0.1699, 0.5349, 0.4196], ["H", "2i", 0.1505, 0.9105, 0.5492], ["H", "2i", 0.3359, 0.9732, 0.5303], ["H", "2i", 0.3377, 0.7805, 0.1458], ["H", "2i", 0.3804, 0.2127, 0.5537], ["H", "2i", 0.4246, 0.4045, 0.5023], ["H", "2i", 0.485, 0.8917, 0.1548], ["H", "2i", 0.4722, 0.3236, 0.3791], ["C", "2i", 0.0063, 0.2248, 0.9579], ["C", "2i", 0.0423, 0.6972, 0.8409], ["C", "2i", 0.0627, -0.0017, 0.7679], ["C", "2i", 0.1545, 0.5985, 0.4848], ["C", "2i", 0.2501, 0.949, 0.4733], ["C", "2i", 0.3026, 0.4305, 0.1119], ["C", "2i", 0.3582, 0.3526, 0.9068], ["C", "2i", 0.366, 0.8643, 0.1836], ["C", "2i", 0.4628, 0.3019, 0.4935], ["C", "2i", 0.4893, 0.791, 0.8512], ["O", "2i", 0.0296, 0.7263, 0.1589], ["O", "2i", 0.1079, 0.6003, 0.8284], ["O", "2i", 0.1419, 0.0992, 0.7038], ["O", "2i", 0.2877, 0.544, 0.1193], ["O", "2i", 0.3701, 0.8257, 0.816], ["O", "2i", 0.3801, 0.4127, 0.7823], ["Se", "2i", 0.192, 0.1501, 0.3322], ["Se", "2i", 0.2665, 0.0479, 0.0537]], "relaxed_in": "r²SCAN+rVV10", "starting_structure": "a measured one from the Crystallography Open Database"}, "ground_state": {"method": "r²SCAN+rVV10", "program": "our DFT code", "energy_above_hull_meV_per_atom": 330, "magnetic_order": "none"}, "notes_on_the_results": {"notes": ["What a shell has below the lowest energy that is counted, as in the 2s bands of N, O and F, is left out, so its count can be short. That limit may run through a band here, so the marks and centres of H 1s may depend on it."]}, "run_times": {"this_property": ["Our DFT code, r²SCAN+rVV10 single point with density of states (62 atoms, 3×3×3 k-mesh, 294-point k-mesh for the density of states): 9.5 min on 16 vCPUs (Intel Xeon)."]}}